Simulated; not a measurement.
{"formula": "La3Pt3In8", "space_group": "C2/m", "property": "orbital make-up of the electronic states", "method": {"name": "r²SCAN, with Löwdin's projections of the states", "program": "our DFT code", "known_error": "In our tests on 61 crystals, our DFT code and VASP agreed within 0.05 eV on a centre and 1 point on a share nine times in ten, but another choice of orbitals often changes a share by 10 to 60% of itself, and typically moves a centre by 0.1 eV, or by 0.3 for an early metal's d and 0.7 for a metal's p."}, "notes": ["Our DFT code projects the states on free atoms' orbitals, made orthogonal by Löwdin's method, and our own script averages over energy, so counts and shares are approximate.", "A shell's centre is the mean energy of the middle 80% of its filled states, over all its element's atoms, and its marks are the means around their 10% and 90% points. Its count includes its share of the bonds, so a formally empty shell has one too.", "Energies are from the Fermi level, and states are counted down to −12 eV, or −17 for La 5d, In 5s and In 5p. A shell may have gaps between its marks, so its centre is a mean and needn't be a level. Weight in a distant band can pull a mark far out, and the centre too.", "Densities of states are of both spins, and are converged to about 5%, except beside narrow peaks and in dips. Those at the Fermi level are averaged over about 0.1 eV, so beside a steep edge they take in its tail.", "The rest of the states lies in shells that aren't named, such as most elements' outer s, or in no orbital, as between the atoms. Most metals' empty p shells aren't projected on, so their neighbours' counts and shares take in part of that weight.", "The d shell of La is wide enough to take in part of the neighbours' states, so its weight in the filled states and at the Fermi level can be too high.", "The f shell of La is empty in the free atom, so its count is mixed in from other states, and its weight in the filled states and at the Fermi level depends much on the projection.", "These states are calculated without spin–orbit coupling, which would split In 5p and Pt 5d."], "values": {"filled_shells": {"La 5d": {"electrons_per_atom": 2.2, "centre_eV": -2.48, "lower_mark_eV": -6.4, "upper_mark_eV": -0.3}, "La 4f": {"electrons_per_atom": 0.2, "centre_eV": -1.59, "lower_mark_eV": -4.2, "upper_mark_eV": -0.2}, "Pt 5d": {"electrons_per_atom": 9.0, "centre_eV": -3.26, "lower_mark_eV": -4.5, "upper_mark_eV": -2.0}, "In 5s": {"electrons_per_atom": 1.1, "centre_eV": -5.93, "lower_mark_eV": -8.5, "upper_mark_eV": -2.0}, "In 5p": {"electrons_per_atom": 2.0, "centre_eV": -3.06, "lower_mark_eV": -7.0, "upper_mark_eV": -0.6}}, "states_at_the_fermi_level_per_eV_per_atom": 0.4, "mean_states_per_eV_per_atom_in_ranges_from_the_fermi_level": {"−1.5 to 0 eV": 0.48, "−0.3 to 0 eV": 0.44, "0 to 0.3 eV": 0.4, "0 to 1.5 eV": 0.52}, "shares_at_the_fermi_level_percent": {"In 5p": 39, "La 5d": 33, "Pt 5d": 11, "In 5s": 6, "La 4f": 5, "the rest": 6}, "states_at_the_fermi_level_per_eV_per_atom_of_its_element": {"La 5d": 0.63, "La 4f": 0.088, "Pt 5d": 0.21, "In 5s": 0.04, "In 5p": 0.28}}, "structure": {"cell": {"a": 17.267, "b": 4.771, "c": 9.845, "beta": 124.76}, "sites": [["La", "2a", 0, 0, 0], ["La", "4i", 0.2844, 0, 0.2862], ["Pt", "2c", 0, 0, 0.5], ["Pt", "4i", 0.351, 0, 0.7053], ["In", "4i", 0.138, 0, 0.841], ["In", "4i", 0.154, 0, 0.4375], ["In", "4i", 0.3478, 0, 0.9739], ["In", "4i", 0.4928, 0, 0.6594]], "relaxed_in": "r²SCAN", "starting_structure": "a calculated one from the Alexandria database"}, "ground_state": {"method": "r²SCAN", "program": "our DFT code", "energy_above_hull_meV_per_atom": 59, "magnetic_order": "none"}, "notes_on_the_results": {"notes": ["Within 1.5 eV of the Fermi level the density of states, per eV and atom and averaged over about 0.1 eV, is highest (1.20) at the upper end of that range. Within 1.5 eV of the Fermi level it is lowest (0.34) at +0.40 eV."]}, "run_times": {"this_property": ["Our DFT code, r²SCAN single point with density of states (14 atoms, 8×8×8 k-mesh, 15×15×15 k-mesh for the density of states): 5.6 min on 16 vCPUs (Intel Xeon)."]}}